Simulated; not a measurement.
{"formula": "BTe3O3F15", "space_group": "P6_3/m", "property": "relaxed structure and formation energy", "method": {"name": "r²SCAN+rVV10", "program": "our DFT code", "known_error": "On crystals of molecules or chains in our tests, it missed measured formation enthalpies by 0.07 eV per atom and volumes by 3% on average; but in 131 F-rich crystals, r²SCAN+rVV10, mostly without a U, made every volume smaller than the measured one, by 6% on average. Its competing phases and elements may have used any of our builds. Put on one zero, their energies agreed within 0.13 meV per atom in nine of ten, but about one magnetic run in fifty ended in another state."}, "notes": ["A learned potential took the relaxation's first steps, and DFT finished it. No distortion of lower symmetry was looked for, except any that an order of spins or orbitals brings, so the crystal may be unstable against one.", "The values with spin–orbit coupling rest on a further run, with no atom moved. All the others leave it out. In our tests on six compounds, our DFT code and VASP differed by 0.01 eV per atom on average in the coupling's effect on the formation energy.", "The hull is built from a list of measured and predicted phases of these elements, in the same method. Most of those were relaxed by a learned potential and then loosely by DFT, which in a few left the potential's cell as it was.", "The cohesive energy is relative to free atoms, and not to free molecules.", "A label such as F1 counts that element's sites, in the structure's order.", "Our list of phases has no other structure of this formula, so none was compared.", "In a crystal of molecules, the gap in r²SCAN+rVV10 was typically 35 to 45% narrower than by G₀W₀ in our tests."], "structure": {"cell": {"a": 9.01, "c": 8.591}, "sites": [["B", "2c", "1/3", "2/3", 0.25], ["Te", "6h", -0.0091, 0.3526, 0.25], ["O", "6h", 0.1582, 0.5881, 0.25], ["F", "6h", 0.3044, 0.1782, 0.25], ["F", "12i", 0.1026, 0.3031, 0.0971], ["F", "12i", 0.1293, 0.6045, 0.6007]], "relaxed_in": "r²SCAN+rVV10", "before_relaxation": {"source": "a measured one from the Crystallography Open Database", "space_group": "P6_3/m", "cell": {"a": 9.218, "c": 9.207}, "sites": [["B", "2c", "1/3", "2/3", 0.25], ["Te", "6h", 0.0014, 0.3569, 0.25], ["O", "6h", 0.1632, 0.585, 0.25], ["F", "6h", 0.2986, 0.1615, 0.25], ["F", "12i", 0.109, 0.3096, 0.1098], ["F", "12i", 0.1156, 0.6032, 0.6122]]}}, "values": {"formation_energy_eV_per_atom": -2.152, "energy_above_hull_meV_per_atom": 3, "cohesive_energy_eV_per_atom": 3.77, "band_gap_eV": 4.96, "gap_is_direct": false, "least_direct_gap_eV": 4.98, "density_g_per_cm3": 3.99, "volume_Å3_per_atom": 13.73, "magnetic_order": "none", "formation_energy_with_spin_orbit_eV_per_atom": -2.142, "band_gap_with_spin_orbit_eV": 4.97, "least_direct_gap_with_spin_orbit_eV": 4.98, "dimensions_of_bonding": 0, "is_polar": false, "nearest_neighbours_Å": {"B–O": 1.37, "Te–F": 1.84}, "neighbours": {"B": "3 O at 1.37 Å", "Te": "5 F at 1.84 Å and 1 O at 1.89 Å [TeF₅O octahedron]", "O": "1 B at 1.37 Å and 1 Te at 1.89 Å (B–O–Te 130°)", "F1": "1 Te at 1.84 Å", "F2": "1 Te at 1.84 Å", "F3": "1 Te at 1.84 Å"}, "lowest_mixture_of_other_formulas": [{"formula": "TeF6", "space_group": "Pnma", "share_of_atoms": 0.742, "formation_energy_eV_per_atom": -2.224, "structure_is_from": "the Materials Project"}, {"formula": "BOF", "space_group": "Pca2_1", "share_of_atoms": 0.136, "formation_energy_eV_per_atom": -2.796, "structure_is_from": "our own calculations"}, {"formula": "TeO3", "space_group": "R-3c", "share_of_atoms": 0.121, "formation_energy_eV_per_atom": -1.014, "structure_is_from": "the Materials Project"}], "energy_above_that_mixture_meV_per_atom": 3}, "measured": ["Measured at an unlisted temperature: a = 9.218 Å and c = 9.207 Å (Sawyer and Schrobilgen, Acta Crystallographica B, 1982; COD 2105415). The relaxed volume is 10.8% smaller. In the measured cell, the relaxed fractional coordinates put every atom within 0.17 Å of its measured place.", "Measured: volume 15.40 Å³/atom (diffraction)."], "notes_on_the_results": {"notes": ["Its volume ends 11% smaller and its cell's c ends 7% shorter than in the measured structure from which it began. The calculation leaves out thermal and zero-point expansion.", "Through its 3 O, B shares corners with 3 Te. Through its 1 O and 5 F, Te shares a corner with 1 B.", "The strongest bonds, judged by their lengths, form separate BTe₃O₃F₁₅ groups, and the shortest contact between those is F–F at 2.75 Å.", "The formation energy is relative to α-rhombohedral B, trigonal Te, O₂ molecules and F₂ molecules.", "The relaxed crystal is itself among the listed phases, one from the Materials Project, and the Materials Project or the COD lists a sample in its space group.", "No moments survive from a start with parallel spins.", "The band gap is indirect, from K to Γ. The least direct gap lies at Γ."]}, "run_times": {"relaxation_and_ground_state": ["The learned potential PET-MAD, first guess at the structure, which DFT may not use (44 atoms): 17 s on 4 vCPUs (AMD EPYC).", "Our DFT code, r²SCAN+rVV10 single point, 2 runs (44 atoms, 3×3×3 k-mesh): 7 s (spin-polarised) and 11 s on 16 vCPUs.", "Our DFT code, r²SCAN+rVV10 relaxation, 2 runs (44 atoms): 9 s (80 k-points, 2 steps) and 28 s (3×3×3 k-mesh, 8 steps) on 16 vCPUs.", "Our DFT code, r²SCAN+rVV10 single point with band energies, 2 runs (44 atoms, 3×3×3 k-mesh): 19 s (bands at 18 k-points) and 27 s (bands at 48 k-points) on 16 vCPUs (Intel Xeon).", "Our DFT code, r²SCAN+rVV10+SOC single point with band energies (44 atoms, 3×3×3 k-mesh, bands at 10 k-points): 41 s on 16 vCPUs (Intel Xeon).", "Together these used 39 vCPU-minutes."]}}